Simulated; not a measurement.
{"formula": "Rb3Ti3O(PO4)3(P2O7)", "space_group": "Pca2_1", "property": "the gap and the moments in a hybrid functional", "method": {"name": "a hybrid functional, starting from the crystal as relaxed in r²SCAN", "program": "dft", "settings": {"hybrid": "r2SCAN0"}, "run_in": "r²SCAN0", "as_run": ["The DFT code calculated the crystal as relaxed in r²SCAN, with no atom moved, in r²SCAN0, which has 25% exact exchange at every range, with the rest of exchange and correlation from r²SCAN."], "in_general": "Bands and any moments are made self-consistent in the hybrid from the ground state's magnetic order, with atoms held and without spin–orbit coupling. The less a crystal screens, the more exact exchange it needs. In our tests against 125 nonmagnetic solids' measured gaps, HSE06 was mostly nearer where PBE0 gave under 5 eV, which averaged 0.5 too wide. PBE0 was nearer above. Beyond 6.5 eV both fell short. The DFT code gives the levels and the moments, and our own scripts find the band edges among them."}, "notes": ["The DFT code calculated the crystal as relaxed in r²SCAN, with no atom moved, in r²SCAN0, which has 25% exact exchange at every range, with the rest of exchange and correlation from r²SCAN."], "structure": {"cell": {"a": 18.358, "b": 6.316, "c": 14.847}, "sites": [["Rb", "4a", 0.1486, 0.1321, 0], ["Rb", "4a", 0.1534, 0.1291, 0.5536], ["Rb", "4a", 0.176, 0.1513, 0.2785], ["Ti", "4a", 0.0444, 0.7439, 0.1528], ["Ti", "4a", 0.0514, 0.7441, 0.3897], ["Ti", "4a", 0.1476, 0.7524, 0.7811], ["P", "4a", 0.0025, 0.2457, 0.4204], ["P", "4a", 0.0101, 0.755, 0.6236], ["P", "4a", 0.1024, 0.2547, 0.7775], ["P", "4a", 0.2225, 0.641, 0.1284], ["P", "4a", 0.2269, 0.6437, 0.4373], ["O", "4a", 0.0164, 0.7587, 0.0198], ["O", "4a", 0.0285, 0.759, 0.5236], ["O", "4a", 0.0358, 0.4407, 0.1469], ["O", "4a", 0.0393, 0.0562, 0.1481], ["O", "4a", 0.0487, 0.4408, 0.3974], ["O", "4a", 0.0509, 0.0558, 0.3958], ["O", "4a", 0.0537, 0.2527, 0.8612], ["O", "4a", 0.0593, 0.2512, 0.6895], ["O", "4a", 0.067, 0.7594, 0.8627], ["O", "4a", 0.0705, 0.7481, 0.2696], ["O", "4a", 0.0818, 0.762, 0.6781], ["O", "4a", 0.1477, 0.7469, 0.117], ["O", "4a", 0.1509, 0.4527, 0.7795], ["O", "4a", 0.1546, 0.0645, 0.7805], ["O", "4a", 0.1556, 0.755, 0.4124], ["O", "4a", 0.2112, 0.7593, 0.8881], ["O", "4a", 0.2219, 0.4058, 0.1316], ["O", "4a", 0.2277, 0.4089, 0.4316], ["O", "4a", 0.2341, 0.7237, 0.5405], ["O", "4a", 0.2358, 0.7554, 0.7039]], "relaxed_in": "r²SCAN", "starting_structure": "a measured one from the Crystallography Open Database"}, "values": {"band_gap_by_r²SCAN0_in_eV": 5.4}, "notes_on_the_results": {"notes": ["Band gap (r²SCAN0): 5.40 eV, indirect, from Γ to the zone-boundary point k = (0, 0.5, 0). The least direct gap is 5.45 eV, at Γ. r²SCAN's own gap is 3.07 eV, from Γ to a point near k = (0, 0.33, 0), and its least direct gap is 3.11 eV. Here k is in the reciprocal axes of the conventional cell."]}, "run_times": {"this_calculation": ["r²SCAN0 single point with band energies (124 atoms, 4 k-points, bands at 1 k-point): 5.2 min on 32 vCPUs (Intel Xeon)."]}}